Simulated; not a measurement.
{"formula": "Mg2AsN3", "space_group": "Cmc2_1", "property": "surface energy and band edges", "of": {"face": "(0 1 0)", "termination": "N, with Mg2As at 0.18 Å beneath it as cut"}, "method": {"name": "r²SCAN on a slab, with HSE06 for the band edges that are marked so", "program": "dft", "known_error": "In our tests on ten faces, ionisation energies were on average 0.4 eV off in HSE06 and 0.8 in r²SCAN, and up to 1.1 and 1.7 too low (MgO), and seven faces' affinities 0.3 and 0.4 eV off on average, and up to 0.9 and 1.2; the surface energy is untested."}, "notes": ["The band edges are the crystal's own, and leave out the face's states in the gap.", "The cut breaks 8.0 Mg–N (2.07 Å) and 4.0 As–N (1.84 Å) bonds per nm², for the two new faces together.", "The slab is bare and stoichiometric. A learned potential (PET-OMat) chose its cut and starting positions, from which r²SCAN relaxed it, with its middle held. A reconstruction may have been missed.", "The remaining notes are on the crystal's structure and ground state.", "The gap in r²SCAN is typically 20 to 30% too narrow, by our tests."], "values": {"surface_energy_J_per_m2": 1.51, "ionisation_energy_eV": 5.3, "electron_affinity_eV": 2.04, "ionisation_energy_hse06_eV": 5.85, "electron_affinity_hse06_eV": 1.75, "gap_at_face_eV": 2.35, "filled_surface_states_above_valence_top_eV": 0.2, "empty_surface_states_below_conduction_bottom_eV": 0.71, "tensile_surface_stress_averaged_over_directions_N_per_m": -1.1, "outer_atoms_move_out_from_slab_middle_A": {"N": -0.07}}, "structure": {"cell": {"a": 9.93, "b": 5.745, "c": 5.036}, "sites": [["Mg", "8b", 0.1661, 0.163, 0], ["As", "4a", 0, 0.3334, 0.5005], ["N", "4a", 0, 0.3675, 0.8674], ["N", "8b", 0.1494, 0.1884, 0.4138]], "relaxed_in": "r²SCAN", "starting_structure": "a calculated one, made by putting other elements into a structure from the Materials Project or the Crystallography Open Database and relaxing it with the learned potential PET-OMat", "slab": {"atoms": 72, "thickness_A": 17.2, "surface_cell": {"a": 5.04, "b": 9.93, "gamma": 90.0}}}, "ground_state": {"method": "r²SCAN", "program": "dft", "energy_above_hull_meV_per_atom": 0, "magnetic_order": "none"}, "run_times": {"this_property": ["The learned potential PET-OMat, first guess at the structure, which DFT may not use (12 atoms): 9 s on 4 vCPUs (AMD EPYC).", "The learned potential PET-OMat, screening and relaxations of candidate slabs, 4 runs (at most 128 atoms): from 81 s (1 face) to 13 min (13 faces) on 16 vCPUs (AMD EPYC), summing to 18 min.", "r²SCAN relaxation in a fixed cell, 6 runs (cell with vacuum): from 14 s (36 atoms, 12 k-points, 4 steps) to 51 s (48 atoms, 8 k-points, 5 steps) on 16 vCPUs (AMD EPYC), summing to 3.0 min.", "r²SCAN single point, 9 runs: from 9 s (12 atoms, 80 k-points) to 46 s (36 atoms, 16 k-points, cell with vacuum) on 4 vCPUs (AMD EPYC), summing to 3.7 min.", "r²SCAN single point, 7 runs: from 15 s (12 atoms, 1,300 k-points) to 89 s (48 atoms, 100 k-points, cell with vacuum) on 16 vCPUs (AMD EPYC), summing to 4.2 min.", "r²SCAN single point with band energies, 3 runs (cell with vacuum): from 61 s (60 atoms, 16 k-points, bands at 28 k-points) to 1.8 min (72 atoms, 12 k-points, bands at 18 k-points) on 16 vCPUs (AMD EPYC), summing to 4.0 min.", "r²SCAN single point with band energies, 2 runs (12 atoms, bands at 1 k-point): 7 s (36 k-points) and 9 s (60 k-points) on 4 vCPUs (AMD EPYC).", "HSE06 single point with band energies (12 atoms, 36 k-points, bands at 3 k-points): 11 s on 16 vCPUs (AMD EPYC).", "HSE06 single point, 3 runs (cell with vacuum): from 2.1 min (36 atoms, 9 k-points) to 12 min (48 atoms, 6 k-points) on 16 vCPUs (AMD EPYC), summing to 18 min.", "Together these used 13 vCPU-hours.", "These runs were for 4 cuts of its faces together."]}}